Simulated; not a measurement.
{"series": "O K edges: oxygen vacancies in amorphous In–Ga–Zn oxides with In:Zn = 1:1", "what_changes": "Ga's share of the cations, and the rate of cooling where the members' names differ in it", "about": "These values are gathered from the members' own records, and the series may have further members that aren't given here. A pair of members is compared in the methods that have both. The methods disagree on it if two put it in opposite orders, each by more than any stated margin, and it's otherwise too close to tell if one is within that margin. Signs are counted likewise. A percentage is null where the mean size is within the margin. Agreement between methods doesn't show that they're right.", "quantities": [{"quantity": "the mean over a film of the change from the perfect film in the edge of the most changed O within 4 Å at charge +2, in eV", "methods_and_checks": ["Plane-wave PAW DFT in VASP 6.6.1, with the potentials In_d, Ga_d_GW, Zn, O and H, at 450 eV, in a periodic amorphous cell of about 72 metal atoms, made self-consistent at the one k-point (¼, ¼, ¼). Each run begins with a rough one in PBEsol, which in a charged cell gives a BRMIX warning, as it starts from neutral atoms. Every run is a single point at a structure that r²SCAN relaxed in our DFT code, in a cell that a learned potential had quenched. A defect's structure is a minimum from a search about one site. It needn't be the lowest there, nor its charge the stable one. The cell has one defect for about 100 O, and a uniform background cancels any charge. Its O are matched to the perfect film's by the least movement, which also names any vacant site, and a distance from the defect is from the nearest of that site and its H. The O K edge is the absorption of X-rays by one O's 1s electron, in the dipole approximation, as the mean of three polarisations. The cell is made self-consistent, without spin, with a whole 1s electron or half of one taken from that O and from the cell, in the meta-GGA r²SCAN or LAK. With that density held, the empty levels are found at four special k-points. A line's energy is its level, plus the cost in total energy of the whole hole in the same functional, plus one constant for each method, which puts crystalline ZnO's highest peak at 537.6 eV, the median of seven published spectra, which span 1.1 eV. Lines are Gaussians, 1 eV wide at half height, and there are no vibrations or excitations of a second electron. Everything is for 528 to 548 eV. The edge is where the cross-section first reaches 0.25 Mb, the mean energy is weighted by it, and a peak is a maximum that stands out by 3% of the highest. An initial-state shift is the depth of r²SCAN's 1s level with no hole, less the mean in the perfect cell. For that, the levels of the half of the atoms that lie furthest from the defect are aligned with the perfect cell's. The O is the hydroxyl's, or at a vacancy the one within 4 Å whose level the vacancy changes most, up or down. It's compared with the O at the same site of the perfect film. A film's spectrum would be the mean over all its O. In, Ga and Zn count as bonded to O within 2.65, 2.35 and 2.5 Å, and to H within 2.45, 2.2 and 2.25, and H to O within 1.3. At three sites in r²SCAN with a whole hole, a 3×3×3 mesh in place of the four k-points changed the cross-section by 1% on average, and moved the edge and peaks by at most 0.1 eV, though a faint peak can come or go. No larger cell was tried, and no second code has repeated a spectrum. Six measured peaks of crystalline β-Ga₂O₃, In₂O₃ and Mg(OH)₂ were compared with our nearest ones. On the scale that we had fixed beforehand, from the highest peaks of ZnO and MgO, r²SCAN's with a whole hole were 1.0 eV off on average, or 30% of the peaks' spacing, which misses our bar of 15%. That matched different peaks of MgO, so after seeing the spectra we set the scale here on ZnO alone. On it the miss is 0.5 eV (15%) with a whole hole in either functional, which is no fresh test. Half a hole does as well on the oxides, but gives no separate first peak in the hydroxide. The heights weren't checked, and we found no measured spectrum of a film like these or of a defect. Sites with no such form, which can be most of them, give no value. Two sites that lead to one form count once, and a quantity is over those that have it in all its methods. The methods share their atoms, so they can agree on a difference that is only the sample's scatter."], "members": [{"member": "In:Ga:Zn = 1:0:1, cooled at 10 K/ps", "note": "Over 32 values, with a standard error of about 0.07. In 11, the form leaves a lasting rearrangement of the film. In 6, the form lies over another that a wider search found at its site. In 3, the form relaxes to another structure in HSE06.", "r²SCAN, whole hole": -0.19, "r²SCAN, half a hole": -0.19, "LAK, whole hole": -0.24}, {"member": "In:Ga:Zn = 2:1:2, cooled at 10 K/ps", "note": "Over 31 values, with a standard error of about 0.09. In 12, the form leaves a lasting rearrangement of the film. In 7, the form lies over another that a wider search found at its site.", "r²SCAN, whole hole": -0.14, "r²SCAN, half a hole": -0.19, "LAK, whole hole": -0.2}, {"member": "In:Ga:Zn = 1:1:1, cooled at 10 K/ps", "note": "Over 71 values, with a standard error of about 0.05. In 12, the form lies over another that a wider search found at its site. In 19, the form leaves a lasting rearrangement of the film.", "r²SCAN, whole hole": -0.05, "r²SCAN, half a hole": -0.1, "LAK, whole hole": -0.09}, {"member": "In:Ga:Zn = 1:2:1, cooled at 10 K/ps", "note": "Over 34 values, with a standard error of about 0.08. In 12, the form leaves a lasting rearrangement of the film. In 4, the form lies over another that a wider search found at its site. In 2, the form relaxes to another structure in HSE06.", "r²SCAN, whole hole": -0.22, "r²SCAN, half a hole": -0.25, "LAK, whole hole": -0.28}, {"member": "In:Ga:Zn = 1:4:1, cooled at 10 K/ps", "note": "Over 34 values, with a standard error of about 0.08. In 18, the form leaves a lasting rearrangement of the film. In 3, the form lies over another that a wider search found at its site.", "r²SCAN, whole hole": -0.17, "r²SCAN, half a hole": -0.2, "LAK, whole hole": -0.21}], "agreement": {"margin": 0.13, "all methods": {"on_each_member's_sign": {"agree": 4, "disagree": 0, "too_close_to_tell": 1}, "on_each_pair's_order": {"agree": 1, "disagree": 0, "too_close_to_tell": 9}}, "r²SCAN, half a hole against r²SCAN, whole hole": {"on_each_member's_sign": {"agree": 4, "disagree": 0, "too_close_to_tell": 1}, "on_each_pair's_order": {"agree": 1, "disagree": 0, "too_close_to_tell": 9}, "mean_difference": -0.032, "mean_absolute_difference_as_percent_of_the_mean_size": 20.8, "mean_absolute_difference_in_changes_between_members_as_percent_of_their_mean_size": null}, "LAK, whole hole against r²SCAN, whole hole": {"on_each_member's_sign": {"agree": 4, "disagree": 0, "too_close_to_tell": 1}, "on_each_pair's_order": {"agree": 2, "disagree": 0, "too_close_to_tell": 8}, "mean_difference": -0.05, "mean_absolute_difference_as_percent_of_the_mean_size": 32.5, "mean_absolute_difference_in_changes_between_members_as_percent_of_their_mean_size": null}}}, {"quantity": "the mean over a film of the change from the perfect film in the edge of the most changed O within 4 Å at charge 0, in eV", "methods_and_checks": ["Plane-wave PAW DFT in VASP 6.6.1, with the potentials In_d, Ga_d_GW, Zn, O and H, at 450 eV, in a periodic amorphous cell of about 72 metal atoms, made self-consistent at the one k-point (¼, ¼, ¼). Each run begins with a rough one in PBEsol, which in a charged cell gives a BRMIX warning, as it starts from neutral atoms. Every run is a single point at a structure that r²SCAN relaxed in our DFT code, in a cell that a learned potential had quenched. A defect's structure is a minimum from a search about one site. It needn't be the lowest there, nor its charge the stable one. The cell has one defect for about 100 O, and a uniform background cancels any charge. Its O are matched to the perfect film's by the least movement, which also names any vacant site, and a distance from the defect is from the nearest of that site and its H. The O K edge is the absorption of X-rays by one O's 1s electron, in the dipole approximation, as the mean of three polarisations. The cell is made self-consistent, without spin, with a whole 1s electron or half of one taken from that O and from the cell, in the meta-GGA r²SCAN or LAK. With that density held, the empty levels are found at four special k-points. A line's energy is its level, plus the cost in total energy of the whole hole in the same functional, plus one constant for each method, which puts crystalline ZnO's highest peak at 537.6 eV, the median of seven published spectra, which span 1.1 eV. Lines are Gaussians, 1 eV wide at half height, and there are no vibrations or excitations of a second electron. Everything is for 528 to 548 eV. The edge is where the cross-section first reaches 0.25 Mb, the mean energy is weighted by it, and a peak is a maximum that stands out by 3% of the highest. An initial-state shift is the depth of r²SCAN's 1s level with no hole, less the mean in the perfect cell. For that, the levels of the half of the atoms that lie furthest from the defect are aligned with the perfect cell's. The O is the hydroxyl's, or at a vacancy the one within 4 Å whose level the vacancy changes most, up or down. It's compared with the O at the same site of the perfect film. A film's spectrum would be the mean over all its O. In, Ga and Zn count as bonded to O within 2.65, 2.35 and 2.5 Å, and to H within 2.45, 2.2 and 2.25, and H to O within 1.3. At three sites in r²SCAN with a whole hole, a 3×3×3 mesh in place of the four k-points changed the cross-section by 1% on average, and moved the edge and peaks by at most 0.1 eV, though a faint peak can come or go. No larger cell was tried, and no second code has repeated a spectrum. Six measured peaks of crystalline β-Ga₂O₃, In₂O₃ and Mg(OH)₂ were compared with our nearest ones. On the scale that we had fixed beforehand, from the highest peaks of ZnO and MgO, r²SCAN's with a whole hole were 1.0 eV off on average, or 30% of the peaks' spacing, which misses our bar of 15%. That matched different peaks of MgO, so after seeing the spectra we set the scale here on ZnO alone. On it the miss is 0.5 eV (15%) with a whole hole in either functional, which is no fresh test. Half a hole does as well on the oxides, but gives no separate first peak in the hydroxide. The heights weren't checked, and we found no measured spectrum of a film like these or of a defect. Sites with no such form, which can be most of them, give no value. Two sites that lead to one form count once, and a quantity is over those that have it in all its methods. The methods share their atoms, so they can agree on a difference that is only the sample's scatter."], "members": [{"member": "In:Ga:Zn = 1:0:1, cooled at 10 K/ps", "note": "Over 25 values, with a standard error of about 0.05. In 6, the form is shallow in r²SCAN, and may ionise in a larger cell. In 2, the form leaves a lasting rearrangement of the film. In 1, the form relaxes to another structure in HSE06.", "r²SCAN, whole hole": -0.21, "r²SCAN, half a hole": -0.3, "LAK, whole hole": -0.21}, {"member": "In:Ga:Zn = 2:1:2, cooled at 10 K/ps", "note": "Over 27 values, with a standard error of about 0.07. In 5, the form is shallow in r²SCAN, and may ionise in a larger cell. In 1, the form leaves a lasting rearrangement of the film.", "r²SCAN, whole hole": -0.25, "r²SCAN, half a hole": -0.32, "LAK, whole hole": -0.26}, {"member": "In:Ga:Zn = 1:1:1, cooled at 10 K/ps", "note": "Over 64 values, with a standard error of about 0.05. In 6, the form is shallow in r²SCAN, and may ionise in a larger cell. In 7, the form leaves a lasting rearrangement of the film.", "r²SCAN, whole hole": -0.23, "r²SCAN, half a hole": -0.32, "LAK, whole hole": -0.24}, {"member": "In:Ga:Zn = 1:2:1, cooled at 10 K/ps", "note": "Over 32 values, with a standard error of about 0.06. In 7, the form leaves a lasting rearrangement of the film.", "r²SCAN, whole hole": -0.27, "r²SCAN, half a hole": -0.31, "LAK, whole hole": -0.27}, {"member": "In:Ga:Zn = 1:4:1, cooled at 10 K/ps", "note": "Over 32 values, with a standard error of about 0.07. In 6, the form leaves a lasting rearrangement of the film. In 1, the form is shallow in r²SCAN, and may ionise in a larger cell.", "r²SCAN, whole hole": -0.29, "r²SCAN, half a hole": -0.37, "LAK, whole hole": -0.28}], "agreement": {"margin": 0.1, "all methods": {"on_each_member's_sign": {"agree": 5, "disagree": 0}, "on_each_pair's_order": {"agree": 0, "disagree": 0, "too_close_to_tell": 10}}, "r²SCAN, half a hole against r²SCAN, whole hole": {"on_each_member's_sign": {"agree": 5, "disagree": 0}, "on_each_pair's_order": {"agree": 0, "disagree": 0, "too_close_to_tell": 10}, "mean_difference": -0.074, "mean_absolute_difference_as_percent_of_the_mean_size": 29.6, "mean_absolute_difference_in_changes_between_members_as_percent_of_their_mean_size": null}, "LAK, whole hole against r²SCAN, whole hole": {"on_each_member's_sign": {"agree": 5, "disagree": 0}, "on_each_pair's_order": {"agree": 0, "disagree": 0, "too_close_to_tell": 10}, "mean_difference": -0.002, "mean_absolute_difference_as_percent_of_the_mean_size": 2.4, "mean_absolute_difference_in_changes_between_members_as_percent_of_their_mean_size": null}}}, {"quantity": "the mean over a film of the change from the perfect film in the mean energy of the most changed O within 4 Å at charge +2, in eV", "methods_and_checks": ["Plane-wave PAW DFT in VASP 6.6.1, with the potentials In_d, Ga_d_GW, Zn, O and H, at 450 eV, in a periodic amorphous cell of about 72 metal atoms, made self-consistent at the one k-point (¼, ¼, ¼). Each run begins with a rough one in PBEsol, which in a charged cell gives a BRMIX warning, as it starts from neutral atoms. Every run is a single point at a structure that r²SCAN relaxed in our DFT code, in a cell that a learned potential had quenched. A defect's structure is a minimum from a search about one site. It needn't be the lowest there, nor its charge the stable one. The cell has one defect for about 100 O, and a uniform background cancels any charge. Its O are matched to the perfect film's by the least movement, which also names any vacant site, and a distance from the defect is from the nearest of that site and its H. The O K edge is the absorption of X-rays by one O's 1s electron, in the dipole approximation, as the mean of three polarisations. The cell is made self-consistent, without spin, with a whole 1s electron or half of one taken from that O and from the cell, in the meta-GGA r²SCAN or LAK. With that density held, the empty levels are found at four special k-points. A line's energy is its level, plus the cost in total energy of the whole hole in the same functional, plus one constant for each method, which puts crystalline ZnO's highest peak at 537.6 eV, the median of seven published spectra, which span 1.1 eV. Lines are Gaussians, 1 eV wide at half height, and there are no vibrations or excitations of a second electron. Everything is for 528 to 548 eV. The edge is where the cross-section first reaches 0.25 Mb, the mean energy is weighted by it, and a peak is a maximum that stands out by 3% of the highest. An initial-state shift is the depth of r²SCAN's 1s level with no hole, less the mean in the perfect cell. For that, the levels of the half of the atoms that lie furthest from the defect are aligned with the perfect cell's. The O is the hydroxyl's, or at a vacancy the one within 4 Å whose level the vacancy changes most, up or down. It's compared with the O at the same site of the perfect film. A film's spectrum would be the mean over all its O. In, Ga and Zn count as bonded to O within 2.65, 2.35 and 2.5 Å, and to H within 2.45, 2.2 and 2.25, and H to O within 1.3. At three sites in r²SCAN with a whole hole, a 3×3×3 mesh in place of the four k-points changed the cross-section by 1% on average, and moved the edge and peaks by at most 0.1 eV, though a faint peak can come or go. No larger cell was tried, and no second code has repeated a spectrum. Six measured peaks of crystalline β-Ga₂O₃, In₂O₃ and Mg(OH)₂ were compared with our nearest ones. On the scale that we had fixed beforehand, from the highest peaks of ZnO and MgO, r²SCAN's with a whole hole were 1.0 eV off on average, or 30% of the peaks' spacing, which misses our bar of 15%. That matched different peaks of MgO, so after seeing the spectra we set the scale here on ZnO alone. On it the miss is 0.5 eV (15%) with a whole hole in either functional, which is no fresh test. Half a hole does as well on the oxides, but gives no separate first peak in the hydroxide. The heights weren't checked, and we found no measured spectrum of a film like these or of a defect. Sites with no such form, which can be most of them, give no value. Two sites that lead to one form count once, and a quantity is over those that have it in all its methods. The methods share their atoms, so they can agree on a difference that is only the sample's scatter."], "members": [{"member": "In:Ga:Zn = 1:0:1, cooled at 10 K/ps", "note": "Over 32 values, with a standard error of about 0.05. In 11, the form leaves a lasting rearrangement of the film. In 6, the form lies over another that a wider search found at its site. In 3, the form relaxes to another structure in HSE06.", "r²SCAN, whole hole": -0.05, "r²SCAN, half a hole": -0.11, "LAK, whole hole": -0.07}, {"member": "In:Ga:Zn = 2:1:2, cooled at 10 K/ps", "note": "Over 31 values, with a standard error of about 0.05. In 12, the form leaves a lasting rearrangement of the film. In 7, the form lies over another that a wider search found at its site.", "r²SCAN, whole hole": -0.05, "r²SCAN, half a hole": -0.09, "LAK, whole hole": -0.07}, {"member": "In:Ga:Zn = 1:1:1, cooled at 10 K/ps", "note": "Over 71 values, with a standard error of about 0.03. In 12, the form lies over another that a wider search found at its site. In 19, the form leaves a lasting rearrangement of the film.", "r²SCAN, whole hole": -0.1, "r²SCAN, half a hole": -0.16, "LAK, whole hole": -0.11}, {"member": "In:Ga:Zn = 1:2:1, cooled at 10 K/ps", "note": "Over 34 values, with a standard error of about 0.05. In 12, the form leaves a lasting rearrangement of the film. In 4, the form lies over another that a wider search found at its site. In 2, the form relaxes to another structure in HSE06.", "r²SCAN, whole hole": -0.13, "r²SCAN, half a hole": -0.17, "LAK, whole hole": -0.14}, {"member": "In:Ga:Zn = 1:4:1, cooled at 10 K/ps", "note": "Over 34 values, with a standard error of about 0.05. In 18, the form leaves a lasting rearrangement of the film. In 3, the form lies over another that a wider search found at its site.", "r²SCAN, whole hole": -0.09, "r²SCAN, half a hole": -0.11, "LAK, whole hole": -0.11}], "agreement": {"margin": 0.07, "all methods": {"on_each_member's_sign": {"agree": 3, "disagree": 0, "too_close_to_tell": 2}, "on_each_pair's_order": {"agree": 0, "disagree": 0, "too_close_to_tell": 10}}, "r²SCAN, half a hole against r²SCAN, whole hole": {"on_each_member's_sign": {"agree": 3, "disagree": 0, "too_close_to_tell": 2}, "on_each_pair's_order": {"agree": 1, "disagree": 0, "too_close_to_tell": 9}, "mean_difference": -0.044, "mean_absolute_difference_as_percent_of_the_mean_size": 52.4, "mean_absolute_difference_in_changes_between_members_as_percent_of_their_mean_size": null}, "LAK, whole hole against r²SCAN, whole hole": {"on_each_member's_sign": {"agree": 3, "disagree": 0, "too_close_to_tell": 2}, "on_each_pair's_order": {"agree": 0, "disagree": 0, "too_close_to_tell": 10}, "mean_difference": -0.016, "mean_absolute_difference_as_percent_of_the_mean_size": 19.0, "mean_absolute_difference_in_changes_between_members_as_percent_of_their_mean_size": null}}}, {"quantity": "the mean over a film of the change from the perfect film in the mean energy of the most changed O within 4 Å at charge 0, in eV", "methods_and_checks": ["Plane-wave PAW DFT in VASP 6.6.1, with the potentials In_d, Ga_d_GW, Zn, O and H, at 450 eV, in a periodic amorphous cell of about 72 metal atoms, made self-consistent at the one k-point (¼, ¼, ¼). Each run begins with a rough one in PBEsol, which in a charged cell gives a BRMIX warning, as it starts from neutral atoms. Every run is a single point at a structure that r²SCAN relaxed in our DFT code, in a cell that a learned potential had quenched. A defect's structure is a minimum from a search about one site. It needn't be the lowest there, nor its charge the stable one. The cell has one defect for about 100 O, and a uniform background cancels any charge. Its O are matched to the perfect film's by the least movement, which also names any vacant site, and a distance from the defect is from the nearest of that site and its H. The O K edge is the absorption of X-rays by one O's 1s electron, in the dipole approximation, as the mean of three polarisations. The cell is made self-consistent, without spin, with a whole 1s electron or half of one taken from that O and from the cell, in the meta-GGA r²SCAN or LAK. With that density held, the empty levels are found at four special k-points. A line's energy is its level, plus the cost in total energy of the whole hole in the same functional, plus one constant for each method, which puts crystalline ZnO's highest peak at 537.6 eV, the median of seven published spectra, which span 1.1 eV. Lines are Gaussians, 1 eV wide at half height, and there are no vibrations or excitations of a second electron. Everything is for 528 to 548 eV. The edge is where the cross-section first reaches 0.25 Mb, the mean energy is weighted by it, and a peak is a maximum that stands out by 3% of the highest. An initial-state shift is the depth of r²SCAN's 1s level with no hole, less the mean in the perfect cell. For that, the levels of the half of the atoms that lie furthest from the defect are aligned with the perfect cell's. The O is the hydroxyl's, or at a vacancy the one within 4 Å whose level the vacancy changes most, up or down. It's compared with the O at the same site of the perfect film. A film's spectrum would be the mean over all its O. In, Ga and Zn count as bonded to O within 2.65, 2.35 and 2.5 Å, and to H within 2.45, 2.2 and 2.25, and H to O within 1.3. At three sites in r²SCAN with a whole hole, a 3×3×3 mesh in place of the four k-points changed the cross-section by 1% on average, and moved the edge and peaks by at most 0.1 eV, though a faint peak can come or go. No larger cell was tried, and no second code has repeated a spectrum. Six measured peaks of crystalline β-Ga₂O₃, In₂O₃ and Mg(OH)₂ were compared with our nearest ones. On the scale that we had fixed beforehand, from the highest peaks of ZnO and MgO, r²SCAN's with a whole hole were 1.0 eV off on average, or 30% of the peaks' spacing, which misses our bar of 15%. That matched different peaks of MgO, so after seeing the spectra we set the scale here on ZnO alone. On it the miss is 0.5 eV (15%) with a whole hole in either functional, which is no fresh test. Half a hole does as well on the oxides, but gives no separate first peak in the hydroxide. The heights weren't checked, and we found no measured spectrum of a film like these or of a defect. Sites with no such form, which can be most of them, give no value. Two sites that lead to one form count once, and a quantity is over those that have it in all its methods. The methods share their atoms, so they can agree on a difference that is only the sample's scatter."], "members": [{"member": "In:Ga:Zn = 1:0:1, cooled at 10 K/ps", "note": "Over 25 values, with a standard error of about 0.03. In 6, the form is shallow in r²SCAN, and may ionise in a larger cell. In 2, the form leaves a lasting rearrangement of the film. In 1, the form relaxes to another structure in HSE06.", "r²SCAN, whole hole": -0.05, "r²SCAN, half a hole": -0.14, "LAK, whole hole": -0.04}, {"member": "In:Ga:Zn = 2:1:2, cooled at 10 K/ps", "note": "Over 27 values, with a standard error of about 0.04. In 5, the form is shallow in r²SCAN, and may ionise in a larger cell. In 1, the form leaves a lasting rearrangement of the film.", "r²SCAN, whole hole": -0.01, "r²SCAN, half a hole": -0.08, "LAK, whole hole": -0.01}, {"member": "In:Ga:Zn = 1:1:1, cooled at 10 K/ps", "note": "Over 64 values, with a standard error of about 0.03. In 6, the form is shallow in r²SCAN, and may ionise in a larger cell. In 7, the form leaves a lasting rearrangement of the film.", "r²SCAN, whole hole": -0.06, "r²SCAN, half a hole": -0.14, "LAK, whole hole": -0.06}, {"member": "In:Ga:Zn = 1:2:1, cooled at 10 K/ps", "note": "Over 32 values, with a standard error of about 0.04. In 7, the form leaves a lasting rearrangement of the film.", "r²SCAN, whole hole": 0.0, "r²SCAN, half a hole": -0.07, "LAK, whole hole": 0.0}, {"member": "In:Ga:Zn = 1:4:1, cooled at 10 K/ps", "note": "Over 32 values, with a standard error of about 0.04. In 6, the form leaves a lasting rearrangement of the film. In 1, the form is shallow in r²SCAN, and may ionise in a larger cell.", "r²SCAN, whole hole": -0.05, "r²SCAN, half a hole": -0.13, "LAK, whole hole": -0.05}], "agreement": {"margin": 0.05, "all methods": {"on_each_member's_sign": {"agree": 1, "disagree": 0, "too_close_to_tell": 4}, "on_each_pair's_order": {"agree": 1, "disagree": 0, "too_close_to_tell": 9}}, "r²SCAN, half a hole against r²SCAN, whole hole": {"on_each_member's_sign": {"agree": 1, "disagree": 0, "too_close_to_tell": 4}, "on_each_pair's_order": {"agree": 1, "disagree": 0, "too_close_to_tell": 9}, "mean_difference": -0.078, "mean_absolute_difference_as_percent_of_the_mean_size": null, "mean_absolute_difference_in_changes_between_members_as_percent_of_their_mean_size": null}, "LAK, whole hole against r²SCAN, whole hole": {"on_each_member's_sign": {"agree": 1, "disagree": 0, "too_close_to_tell": 4}, "on_each_pair's_order": {"agree": 1, "disagree": 0, "too_close_to_tell": 9}, "mean_difference": 0.002, "mean_absolute_difference_as_percent_of_the_mean_size": null, "mean_absolute_difference_in_changes_between_members_as_percent_of_their_mean_size": null}}}, {"quantity": "the mean over a film of the edge of the most changed O within 4 Å at charge +2, in eV", "methods_and_checks": ["Plane-wave PAW DFT in VASP 6.6.1, with the potentials In_d, Ga_d_GW, Zn, O and H, at 450 eV, in a periodic amorphous cell of about 72 metal atoms, made self-consistent at the one k-point (¼, ¼, ¼). Each run begins with a rough one in PBEsol, which in a charged cell gives a BRMIX warning, as it starts from neutral atoms. Every run is a single point at a structure that r²SCAN relaxed in our DFT code, in a cell that a learned potential had quenched. A defect's structure is a minimum from a search about one site. It needn't be the lowest there, nor its charge the stable one. The cell has one defect for about 100 O, and a uniform background cancels any charge. Its O are matched to the perfect film's by the least movement, which also names any vacant site, and a distance from the defect is from the nearest of that site and its H. The O K edge is the absorption of X-rays by one O's 1s electron, in the dipole approximation, as the mean of three polarisations. The cell is made self-consistent, without spin, with a whole 1s electron or half of one taken from that O and from the cell, in the meta-GGA r²SCAN or LAK. With that density held, the empty levels are found at four special k-points. A line's energy is its level, plus the cost in total energy of the whole hole in the same functional, plus one constant for each method, which puts crystalline ZnO's highest peak at 537.6 eV, the median of seven published spectra, which span 1.1 eV. Lines are Gaussians, 1 eV wide at half height, and there are no vibrations or excitations of a second electron. Everything is for 528 to 548 eV. The edge is where the cross-section first reaches 0.25 Mb, the mean energy is weighted by it, and a peak is a maximum that stands out by 3% of the highest. An initial-state shift is the depth of r²SCAN's 1s level with no hole, less the mean in the perfect cell. For that, the levels of the half of the atoms that lie furthest from the defect are aligned with the perfect cell's. The O is the hydroxyl's, or at a vacancy the one within 4 Å whose level the vacancy changes most, up or down. It's compared with the O at the same site of the perfect film. A film's spectrum would be the mean over all its O. In, Ga and Zn count as bonded to O within 2.65, 2.35 and 2.5 Å, and to H within 2.45, 2.2 and 2.25, and H to O within 1.3. At three sites in r²SCAN with a whole hole, a 3×3×3 mesh in place of the four k-points changed the cross-section by 1% on average, and moved the edge and peaks by at most 0.1 eV, though a faint peak can come or go. No larger cell was tried, and no second code has repeated a spectrum. Six measured peaks of crystalline β-Ga₂O₃, In₂O₃ and Mg(OH)₂ were compared with our nearest ones. On the scale that we had fixed beforehand, from the highest peaks of ZnO and MgO, r²SCAN's with a whole hole were 1.0 eV off on average, or 30% of the peaks' spacing, which misses our bar of 15%. That matched different peaks of MgO, so after seeing the spectra we set the scale here on ZnO alone. On it the miss is 0.5 eV (15%) with a whole hole in either functional, which is no fresh test. Half a hole does as well on the oxides, but gives no separate first peak in the hydroxide. The heights weren't checked, and we found no measured spectrum of a film like these or of a defect. Sites with no such form, which can be most of them, give no value. Two sites that lead to one form count once, and a quantity is over those that have it in all its methods. The methods share their atoms, so they can agree on a difference that is only the sample's scatter."], "members": [{"member": "In:Ga:Zn = 1:0:1, cooled at 10 K/ps", "note": "Over 32 values, with a standard error of about 0.07. In 11, the form leaves a lasting rearrangement of the film. In 6, the form lies over another that a wider search found at its site. In 3, the form relaxes to another structure in HSE06.", "r²SCAN, whole hole": 531.38, "r²SCAN, half a hole": 531.19, "LAK, whole hole": 531.27}, {"member": "In:Ga:Zn = 2:1:2, cooled at 10 K/ps", "note": "Over 31 values, with a standard error of about 0.09. In 12, the form leaves a lasting rearrangement of the film. In 7, the form lies over another that a wider search found at its site.", "r²SCAN, whole hole": 531.7, "r²SCAN, half a hole": 531.56, "LAK, whole hole": 531.6}, {"member": "In:Ga:Zn = 1:1:1, cooled at 10 K/ps", "note": "Over 71 values, with a standard error of about 0.06. In 12, the form lies over another that a wider search found at its site. In 19, the form leaves a lasting rearrangement of the film.", "r²SCAN, whole hole": 531.89, "r²SCAN, half a hole": 531.77, "LAK, whole hole": 531.8}, {"member": "In:Ga:Zn = 1:2:1, cooled at 10 K/ps", "note": "Over 34 values, with a standard error of about 0.09. In 12, the form leaves a lasting rearrangement of the film. In 4, the form lies over another that a wider search found at its site. In 2, the form relaxes to another structure in HSE06.", "r²SCAN, whole hole": 532.09, "r²SCAN, half a hole": 532.05, "LAK, whole hole": 531.97}, {"member": "In:Ga:Zn = 1:4:1, cooled at 10 K/ps", "note": "Over 34 values, with a standard error of about 0.10. In 18, the form leaves a lasting rearrangement of the film. In 3, the form lies over another that a wider search found at its site.", "r²SCAN, whole hole": 532.22, "r²SCAN, half a hole": 532.26, "LAK, whole hole": 532.13}], "agreement": {"margin": 0.14, "all methods": {"on_each_member's_sign": {"agree": 5, "disagree": 0}, "on_each_pair's_order": {"agree": 9, "disagree": 0, "too_close_to_tell": 1}}, "r²SCAN, half a hole against r²SCAN, whole hole": {"on_each_member's_sign": {"agree": 5, "disagree": 0}, "on_each_pair's_order": {"agree": 9, "disagree": 0, "too_close_to_tell": 1}, "mean_difference": -0.09, "mean_absolute_difference_as_percent_of_the_mean_size": 0.0, "mean_absolute_difference_in_changes_between_members_as_percent_of_their_mean_size": 27.1}, "LAK, whole hole against r²SCAN, whole hole": {"on_each_member's_sign": {"agree": 5, "disagree": 0}, "on_each_pair's_order": {"agree": 9, "disagree": 0, "too_close_to_tell": 1}, "mean_difference": -0.102, "mean_absolute_difference_as_percent_of_the_mean_size": 0.0, "mean_absolute_difference_in_changes_between_members_as_percent_of_their_mean_size": 3.9}}}, {"quantity": "the mean over a film of the edge of the most changed O within 4 Å at charge 0, in eV", "methods_and_checks": ["Plane-wave PAW DFT in VASP 6.6.1, with the potentials In_d, Ga_d_GW, Zn, O and H, at 450 eV, in a periodic amorphous cell of about 72 metal atoms, made self-consistent at the one k-point (¼, ¼, ¼). Each run begins with a rough one in PBEsol, which in a charged cell gives a BRMIX warning, as it starts from neutral atoms. Every run is a single point at a structure that r²SCAN relaxed in our DFT code, in a cell that a learned potential had quenched. A defect's structure is a minimum from a search about one site. It needn't be the lowest there, nor its charge the stable one. The cell has one defect for about 100 O, and a uniform background cancels any charge. Its O are matched to the perfect film's by the least movement, which also names any vacant site, and a distance from the defect is from the nearest of that site and its H. The O K edge is the absorption of X-rays by one O's 1s electron, in the dipole approximation, as the mean of three polarisations. The cell is made self-consistent, without spin, with a whole 1s electron or half of one taken from that O and from the cell, in the meta-GGA r²SCAN or LAK. With that density held, the empty levels are found at four special k-points. A line's energy is its level, plus the cost in total energy of the whole hole in the same functional, plus one constant for each method, which puts crystalline ZnO's highest peak at 537.6 eV, the median of seven published spectra, which span 1.1 eV. Lines are Gaussians, 1 eV wide at half height, and there are no vibrations or excitations of a second electron. Everything is for 528 to 548 eV. The edge is where the cross-section first reaches 0.25 Mb, the mean energy is weighted by it, and a peak is a maximum that stands out by 3% of the highest. An initial-state shift is the depth of r²SCAN's 1s level with no hole, less the mean in the perfect cell. For that, the levels of the half of the atoms that lie furthest from the defect are aligned with the perfect cell's. The O is the hydroxyl's, or at a vacancy the one within 4 Å whose level the vacancy changes most, up or down. It's compared with the O at the same site of the perfect film. A film's spectrum would be the mean over all its O. In, Ga and Zn count as bonded to O within 2.65, 2.35 and 2.5 Å, and to H within 2.45, 2.2 and 2.25, and H to O within 1.3. At three sites in r²SCAN with a whole hole, a 3×3×3 mesh in place of the four k-points changed the cross-section by 1% on average, and moved the edge and peaks by at most 0.1 eV, though a faint peak can come or go. No larger cell was tried, and no second code has repeated a spectrum. Six measured peaks of crystalline β-Ga₂O₃, In₂O₃ and Mg(OH)₂ were compared with our nearest ones. On the scale that we had fixed beforehand, from the highest peaks of ZnO and MgO, r²SCAN's with a whole hole were 1.0 eV off on average, or 30% of the peaks' spacing, which misses our bar of 15%. That matched different peaks of MgO, so after seeing the spectra we set the scale here on ZnO alone. On it the miss is 0.5 eV (15%) with a whole hole in either functional, which is no fresh test. Half a hole does as well on the oxides, but gives no separate first peak in the hydroxide. The heights weren't checked, and we found no measured spectrum of a film like these or of a defect. Sites with no such form, which can be most of them, give no value. Two sites that lead to one form count once, and a quantity is over those that have it in all its methods. The methods share their atoms, so they can agree on a difference that is only the sample's scatter."], "members": [{"member": "In:Ga:Zn = 1:0:1, cooled at 10 K/ps", "note": "Over 25 values, with a standard error of about 0.08. In 6, the form is shallow in r²SCAN, and may ionise in a larger cell. In 2, the form leaves a lasting rearrangement of the film. In 1, the form relaxes to another structure in HSE06.", "r²SCAN, whole hole": 531.47, "r²SCAN, half a hole": 531.2, "LAK, whole hole": 531.41}, {"member": "In:Ga:Zn = 2:1:2, cooled at 10 K/ps", "note": "Over 27 values, with a standard error of about 0.09. In 5, the form is shallow in r²SCAN, and may ionise in a larger cell. In 1, the form leaves a lasting rearrangement of the film.", "r²SCAN, whole hole": 531.86, "r²SCAN, half a hole": 531.7, "LAK, whole hole": 531.8}, {"member": "In:Ga:Zn = 1:1:1, cooled at 10 K/ps", "note": "Over 64 values, with a standard error of about 0.06. In 6, the form is shallow in r²SCAN, and may ionise in a larger cell. In 7, the form leaves a lasting rearrangement of the film.", "r²SCAN, whole hole": 531.78, "r²SCAN, half a hole": 531.63, "LAK, whole hole": 531.72}, {"member": "In:Ga:Zn = 1:2:1, cooled at 10 K/ps", "note": "Over 32 values, with a standard error of about 0.10. In 7, the form leaves a lasting rearrangement of the film.", "r²SCAN, whole hole": 531.97, "r²SCAN, half a hole": 531.9, "LAK, whole hole": 531.91}, {"member": "In:Ga:Zn = 1:4:1, cooled at 10 K/ps", "note": "Over 32 values, with a standard error of about 0.09. In 6, the form leaves a lasting rearrangement of the film. In 1, the form is shallow in r²SCAN, and may ionise in a larger cell.", "r²SCAN, whole hole": 532.13, "r²SCAN, half a hole": 532.08, "LAK, whole hole": 532.07}], "agreement": {"margin": 0.14, "all methods": {"on_each_member's_sign": {"agree": 5, "disagree": 0}, "on_each_pair's_order": {"agree": 8, "disagree": 0, "too_close_to_tell": 2}}, "r²SCAN, half a hole against r²SCAN, whole hole": {"on_each_member's_sign": {"agree": 5, "disagree": 0}, "on_each_pair's_order": {"agree": 8, "disagree": 0, "too_close_to_tell": 2}, "mean_difference": -0.14, "mean_absolute_difference_as_percent_of_the_mean_size": 0.0, "mean_absolute_difference_in_changes_between_members_as_percent_of_their_mean_size": 35.1}, "LAK, whole hole against r²SCAN, whole hole": {"on_each_member's_sign": {"agree": 5, "disagree": 0}, "on_each_pair's_order": {"agree": 8, "disagree": 0, "too_close_to_tell": 2}, "mean_difference": -0.06, "mean_absolute_difference_as_percent_of_the_mean_size": 0.0, "mean_absolute_difference_in_changes_between_members_as_percent_of_their_mean_size": 0.0}}}, {"quantity": "the mean over a film of the mean energy of the most changed O within 4 Å at charge +2, in eV", "methods_and_checks": ["Plane-wave PAW DFT in VASP 6.6.1, with the potentials In_d, Ga_d_GW, Zn, O and H, at 450 eV, in a periodic amorphous cell of about 72 metal atoms, made self-consistent at the one k-point (¼, ¼, ¼). Each run begins with a rough one in PBEsol, which in a charged cell gives a BRMIX warning, as it starts from neutral atoms. Every run is a single point at a structure that r²SCAN relaxed in our DFT code, in a cell that a learned potential had quenched. A defect's structure is a minimum from a search about one site. It needn't be the lowest there, nor its charge the stable one. The cell has one defect for about 100 O, and a uniform background cancels any charge. Its O are matched to the perfect film's by the least movement, which also names any vacant site, and a distance from the defect is from the nearest of that site and its H. The O K edge is the absorption of X-rays by one O's 1s electron, in the dipole approximation, as the mean of three polarisations. The cell is made self-consistent, without spin, with a whole 1s electron or half of one taken from that O and from the cell, in the meta-GGA r²SCAN or LAK. With that density held, the empty levels are found at four special k-points. A line's energy is its level, plus the cost in total energy of the whole hole in the same functional, plus one constant for each method, which puts crystalline ZnO's highest peak at 537.6 eV, the median of seven published spectra, which span 1.1 eV. Lines are Gaussians, 1 eV wide at half height, and there are no vibrations or excitations of a second electron. Everything is for 528 to 548 eV. The edge is where the cross-section first reaches 0.25 Mb, the mean energy is weighted by it, and a peak is a maximum that stands out by 3% of the highest. An initial-state shift is the depth of r²SCAN's 1s level with no hole, less the mean in the perfect cell. For that, the levels of the half of the atoms that lie furthest from the defect are aligned with the perfect cell's. The O is the hydroxyl's, or at a vacancy the one within 4 Å whose level the vacancy changes most, up or down. It's compared with the O at the same site of the perfect film. A film's spectrum would be the mean over all its O. In, Ga and Zn count as bonded to O within 2.65, 2.35 and 2.5 Å, and to H within 2.45, 2.2 and 2.25, and H to O within 1.3. At three sites in r²SCAN with a whole hole, a 3×3×3 mesh in place of the four k-points changed the cross-section by 1% on average, and moved the edge and peaks by at most 0.1 eV, though a faint peak can come or go. No larger cell was tried, and no second code has repeated a spectrum. Six measured peaks of crystalline β-Ga₂O₃, In₂O₃ and Mg(OH)₂ were compared with our nearest ones. On the scale that we had fixed beforehand, from the highest peaks of ZnO and MgO, r²SCAN's with a whole hole were 1.0 eV off on average, or 30% of the peaks' spacing, which misses our bar of 15%. That matched different peaks of MgO, so after seeing the spectra we set the scale here on ZnO alone. On it the miss is 0.5 eV (15%) with a whole hole in either functional, which is no fresh test. Half a hole does as well on the oxides, but gives no separate first peak in the hydroxide. The heights weren't checked, and we found no measured spectrum of a film like these or of a defect. Sites with no such form, which can be most of them, give no value. Two sites that lead to one form count once, and a quantity is over those that have it in all its methods. The methods share their atoms, so they can agree on a difference that is only the sample's scatter."], "members": [{"member": "In:Ga:Zn = 1:0:1, cooled at 10 K/ps", "note": "Over 32 values, with a standard error of about 0.05. In 11, the form leaves a lasting rearrangement of the film. In 6, the form lies over another that a wider search found at its site. In 3, the form relaxes to another structure in HSE06.", "r²SCAN, whole hole": 538.29, "r²SCAN, half a hole": 538.38, "LAK, whole hole": 538.25}, {"member": "In:Ga:Zn = 2:1:2, cooled at 10 K/ps", "note": "Over 31 values, with a standard error of about 0.04. In 12, the form leaves a lasting rearrangement of the film. In 7, the form lies over another that a wider search found at its site.", "r²SCAN, whole hole": 538.44, "r²SCAN, half a hole": 538.62, "LAK, whole hole": 538.39}, {"member": "In:Ga:Zn = 1:1:1, cooled at 10 K/ps", "note": "Over 71 values, with a standard error of about 0.03. In 12, the form lies over another that a wider search found at its site. In 19, the form leaves a lasting rearrangement of the film.", "r²SCAN, whole hole": 538.46, "r²SCAN, half a hole": 538.68, "LAK, whole hole": 538.41}, {"member": "In:Ga:Zn = 1:2:1, cooled at 10 K/ps", "note": "Over 34 values, with a standard error of about 0.05. In 12, the form leaves a lasting rearrangement of the film. In 4, the form lies over another that a wider search found at its site. In 2, the form relaxes to another structure in HSE06.", "r²SCAN, whole hole": 538.52, "r²SCAN, half a hole": 538.82, "LAK, whole hole": 538.47}, {"member": "In:Ga:Zn = 1:4:1, cooled at 10 K/ps", "note": "Over 34 values, with a standard error of about 0.05. In 18, the form leaves a lasting rearrangement of the film. In 3, the form lies over another that a wider search found at its site.", "r²SCAN, whole hole": 538.65, "r²SCAN, half a hole": 539.0, "LAK, whole hole": 538.61}], "agreement": {"margin": 0.08, "all methods": {"on_each_member's_sign": {"agree": 5, "disagree": 0}, "on_each_pair's_order": {"agree": 7, "disagree": 0, "too_close_to_tell": 3}}, "r²SCAN, half a hole against r²SCAN, whole hole": {"on_each_member's_sign": {"agree": 5, "disagree": 0}, "on_each_pair's_order": {"agree": 7, "disagree": 0, "too_close_to_tell": 3}, "mean_difference": 0.228, "mean_absolute_difference_as_percent_of_the_mean_size": 0.0, "mean_absolute_difference_in_changes_between_members_as_percent_of_their_mean_size": 80.0}, "LAK, whole hole against r²SCAN, whole hole": {"on_each_member's_sign": {"agree": 5, "disagree": 0}, "on_each_pair's_order": {"agree": 7, "disagree": 0, "too_close_to_tell": 3}, "mean_difference": -0.046, "mean_absolute_difference_as_percent_of_the_mean_size": 0.0, "mean_absolute_difference_in_changes_between_members_as_percent_of_their_mean_size": 3.8}}}, {"quantity": "the mean over a film of the mean energy of the most changed O within 4 Å at charge 0, in eV", "methods_and_checks": ["Plane-wave PAW DFT in VASP 6.6.1, with the potentials In_d, Ga_d_GW, Zn, O and H, at 450 eV, in a periodic amorphous cell of about 72 metal atoms, made self-consistent at the one k-point (¼, ¼, ¼). Each run begins with a rough one in PBEsol, which in a charged cell gives a BRMIX warning, as it starts from neutral atoms. Every run is a single point at a structure that r²SCAN relaxed in our DFT code, in a cell that a learned potential had quenched. A defect's structure is a minimum from a search about one site. It needn't be the lowest there, nor its charge the stable one. The cell has one defect for about 100 O, and a uniform background cancels any charge. Its O are matched to the perfect film's by the least movement, which also names any vacant site, and a distance from the defect is from the nearest of that site and its H. The O K edge is the absorption of X-rays by one O's 1s electron, in the dipole approximation, as the mean of three polarisations. The cell is made self-consistent, without spin, with a whole 1s electron or half of one taken from that O and from the cell, in the meta-GGA r²SCAN or LAK. With that density held, the empty levels are found at four special k-points. A line's energy is its level, plus the cost in total energy of the whole hole in the same functional, plus one constant for each method, which puts crystalline ZnO's highest peak at 537.6 eV, the median of seven published spectra, which span 1.1 eV. Lines are Gaussians, 1 eV wide at half height, and there are no vibrations or excitations of a second electron. Everything is for 528 to 548 eV. The edge is where the cross-section first reaches 0.25 Mb, the mean energy is weighted by it, and a peak is a maximum that stands out by 3% of the highest. An initial-state shift is the depth of r²SCAN's 1s level with no hole, less the mean in the perfect cell. For that, the levels of the half of the atoms that lie furthest from the defect are aligned with the perfect cell's. The O is the hydroxyl's, or at a vacancy the one within 4 Å whose level the vacancy changes most, up or down. It's compared with the O at the same site of the perfect film. A film's spectrum would be the mean over all its O. In, Ga and Zn count as bonded to O within 2.65, 2.35 and 2.5 Å, and to H within 2.45, 2.2 and 2.25, and H to O within 1.3. At three sites in r²SCAN with a whole hole, a 3×3×3 mesh in place of the four k-points changed the cross-section by 1% on average, and moved the edge and peaks by at most 0.1 eV, though a faint peak can come or go. No larger cell was tried, and no second code has repeated a spectrum. Six measured peaks of crystalline β-Ga₂O₃, In₂O₃ and Mg(OH)₂ were compared with our nearest ones. On the scale that we had fixed beforehand, from the highest peaks of ZnO and MgO, r²SCAN's with a whole hole were 1.0 eV off on average, or 30% of the peaks' spacing, which misses our bar of 15%. That matched different peaks of MgO, so after seeing the spectra we set the scale here on ZnO alone. On it the miss is 0.5 eV (15%) with a whole hole in either functional, which is no fresh test. Half a hole does as well on the oxides, but gives no separate first peak in the hydroxide. The heights weren't checked, and we found no measured spectrum of a film like these or of a defect. Sites with no such form, which can be most of them, give no value. Two sites that lead to one form count once, and a quantity is over those that have it in all its methods. The methods share their atoms, so they can agree on a difference that is only the sample's scatter."], "members": [{"member": "In:Ga:Zn = 1:0:1, cooled at 10 K/ps", "note": "Over 25 values, with a standard error of about 0.05. In 6, the form is shallow in r²SCAN, and may ionise in a larger cell. In 2, the form leaves a lasting rearrangement of the film. In 1, the form relaxes to another structure in HSE06.", "r²SCAN, whole hole": 538.38, "r²SCAN, half a hole": 538.44, "LAK, whole hole": 538.35}, {"member": "In:Ga:Zn = 2:1:2, cooled at 10 K/ps", "note": "Over 27 values, with a standard error of about 0.06. In 5, the form is shallow in r²SCAN, and may ionise in a larger cell. In 1, the form leaves a lasting rearrangement of the film.", "r²SCAN, whole hole": 538.56, "r²SCAN, half a hole": 538.74, "LAK, whole hole": 538.53}, {"member": "In:Ga:Zn = 1:1:1, cooled at 10 K/ps", "note": "Over 64 values, with a standard error of about 0.03. In 6, the form is shallow in r²SCAN, and may ionise in a larger cell. In 7, the form leaves a lasting rearrangement of the film.", "r²SCAN, whole hole": 538.51, "r²SCAN, half a hole": 538.69, "LAK, whole hole": 538.48}, {"member": "In:Ga:Zn = 1:2:1, cooled at 10 K/ps", "note": "Over 32 values, with a standard error of about 0.05. In 7, the form leaves a lasting rearrangement of the film.", "r²SCAN, whole hole": 538.62, "r²SCAN, half a hole": 538.9, "LAK, whole hole": 538.58}, {"member": "In:Ga:Zn = 1:4:1, cooled at 10 K/ps", "note": "Over 32 values, with a standard error of about 0.05. In 6, the form leaves a lasting rearrangement of the film. In 1, the form is shallow in r²SCAN, and may ionise in a larger cell.", "r²SCAN, whole hole": 538.7, "r²SCAN, half a hole": 538.98, "LAK, whole hole": 538.68}], "agreement": {"margin": 0.09, "all methods": {"on_each_member's_sign": {"agree": 5, "disagree": 0}, "on_each_pair's_order": {"agree": 7, "disagree": 0, "too_close_to_tell": 3}}, "r²SCAN, half a hole against r²SCAN, whole hole": {"on_each_member's_sign": {"agree": 5, "disagree": 0}, "on_each_pair's_order": {"agree": 7, "disagree": 0, "too_close_to_tell": 3}, "mean_difference": 0.196, "mean_absolute_difference_as_percent_of_the_mean_size": 0.0, "mean_absolute_difference_in_changes_between_members_as_percent_of_their_mean_size": 72.0}, "LAK, whole hole against r²SCAN, whole hole": {"on_each_member's_sign": {"agree": 5, "disagree": 0}, "on_each_pair's_order": {"agree": 7, "disagree": 0, "too_close_to_tell": 3}, "mean_difference": -0.03, "mean_absolute_difference_as_percent_of_the_mean_size": 0.0, "mean_absolute_difference_in_changes_between_members_as_percent_of_their_mean_size": 5.3}}}]}